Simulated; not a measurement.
{"formula": "HfMnCo2", "space_group": "P4/mmm", "property": "magnetocrystalline anisotropy and orbital moments", "method": {"name": "r²SCAN with spin–orbit coupling, in the projected form, by second variation, summed by tetrahedra, without the spins' canting", "program": "dft", "known_error": "On 20 ferromagnetic metals in our tests, given their measured structures and orders, it had the measured easy direction for 16 and the anisotropy constant within a factor of two for 10, but another order can reverse its sign. r²SCAN has no unique form for spins that can tilt. On 60 random magnets with small cells, in the DFT code but with smearing, older PAW data and coarser k-meshes, the spin–orbit part in its multicollinear form, which we trust less, differed from the projected form's by a median of 21%, and had the other sign for 6."}, "notes": ["The anisotropy is for 0 K, and includes the dipolar energy. We haven't tested the orbital moments against measurements.", "The remaining notes are on the crystal's structure and ground state.", "r²SCAN puts the magnetic metals Cr, Fe and Co too low in energy beside many of their compounds, so one that has been made can seem unstable, most of all where that element is among its competing phases.", "r²SCAN can give a metal moments that are too large, or that the real one lacks, and can choose the wrong order."], "caution": "Some of these results are doubtful; see the notes after them.", "structure": {"cell": {"a": 4.181, "c": 3.149}, "sites": [["Hf", "1a", 0, 0, 0], ["Mn", "1c", 0.5, 0.5, 0], ["Co", "2e", 0, 0.5, 0.5]], "relaxed_in": "r²SCAN", "starting_structure": "a calculated one from the Alexandria database"}, "values": {"anisotropy_constant_MJ_per_m3": 0.15, "anisotropy_energy_meV_per_magnetic_atom": 0.017, "easy_axis": "c", "direction_is_clear_of_the_k_point_error": false, "spin_magnetisation_T": 1.08, "orbital_moments_μB": {"spins along c": {"Hf": -0.022, "Mn": 0.008, "Co": 0.046}, "spins along a": {"Hf": -0.021, "Mn": 0.012, "Co": 0.05}}}, "ground_state": {"method": "r²SCAN", "program": "dft", "energy_above_hull_meV_per_atom": 8, "magnetic_order": "ferromagnetic"}, "notes_on_the_results": {"notes": ["Spin–orbit coupling is added to the collinear state by second variation. In r²SCAN the spin moments within atomic spheres are Hf −0.31, Mn 3.52, Co 1.24 μB. The magnetic atoms are taken to be those of Mn and Co.", "The easy axis comes out as c. Spins at right angles to it, along a, cost 0.0170 meV per magnetic atom more, so K = 0.149 MJ/m³, to within about 0.175 from the k-points and how they are summed. K is too near its error, so which direction is easier isn't settled.", "In meV per magnetic atom, the energy along a less that along c is made of +0.0140 from spin–orbit coupling in second variation with smearing, −0.0184 from removing the smearing and +0.0214 from the dipolar fields between the atoms (without a sample's shape). Half the change in each element's spin–orbit energy is Hf +0.1202, Mn −0.0205, Co −0.0385. That splits what two elements cause together equally between them, and would add up to the first part if second order were exact. Here the shares add up to +0.0612, which is far from it, so they are at best a rough guide to which element causes the anisotropy.", "Orbital moments are means over a site's atoms, projected on orthogonalised (Löwdin) atomic orbitals, in second variation, and positive where parallel to the atom's spin.", "The anisotropy field 2|K|/M would be 0.345 T and the hardness 0.40, but no field, magnetic hardness or energy product is given as a value, since K's sign isn't settled.", "The elements' parts add up to far more than the first part, as second order isn't enough, so second variation may be far off a self-consistent result.", "The dipolar part is summed over the spin density of the run without spin–orbit coupling. It leaves out each atom's field on itself, taking an atom to be all the points that lie nearest to it. With touching spheres as the atoms, it would be +0.0218 meV per magnetic atom, in place of +0.0214.", "In its projected form, r²SCAN sees the spin density only along the direction that is being tested, so a tilt of the spins away from that direction has no exchange field. Symmetry lets the spins cant when they lie along some of these directions. The projected form leaves out the energy of that canting, which can exceed the whole anisotropy, and reverse its sign.", "By the DFT code's own check, second variation's spin–orbit part may be off even in sign, through terms of higher order in the coupling or too coarse a k-mesh.", "The finest k-mesh has 18,522 points. The directions' energies are summed on it by tetrahedra, which have no smearing but converge more slowly with the k-mesh. The density, the spin and orbital moments and the elements' shares have a Gaussian smearing of 0.1 eV. The PAW data and the cutoff, of 561 eV, are the defaults of the DFT code.", "The remaining notes are on the crystal's structure and ground state.", "The crystal lies 8 meV per atom above another structure of this formula, one built by analogy with a form of TiMnCo₂, in space group Fm-3m."]}, "run_times": {"this_property": ["r²SCAN single point (4 atoms, 686 k-points, spin-polarised): 24 s on 4 vCPUs (Intel Xeon).", "NumPy and SciPy, dipolar sum over the spin density: 2 s on 4 vCPUs (Intel Xeon).", "r²SCAN single point with force-theorem magnetic anisotropy, continued from the converged state, 2 runs (4 atoms, 686 k-points, spin-polarised): 3.1 min (5,488-point k-mesh for the non-self-consistent bands) and 5.5 min (18,522-point k-mesh for the non-self-consistent bands) on 4 vCPUs (Intel Xeon).", "Together these used 36 vCPU-minutes."]}}